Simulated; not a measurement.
{"formula": "BaSn5", "space_group": "P6/mmm", "property": "relaxed structure and ground state", "method": {"name": "PBE0", "program": "dft", "in_general": "The crystal is relaxed with density functional theory in a plane-wave PAW code, using PBE0, a hybrid functional with a quarter of exact exchange, with spin. DFT starts from a learned potential's guess (PET-MAD or PET-OMat) where that lies near the starting structure, and from the starting structure too where the guess goes far. A few collinear magnetic orders are tried wherever a moment survives, and the relaxation keeps the starting symmetry unless such an order lowers it. All this is at 0 K, for perfectly ordered crystals, without zero-point energy, spin–orbit coupling, a Hubbard U or long-range dispersion forces. Here r²SCAN relaxes each crystal first and searches its magnetic orders. PBE0 then relaxes it again on a coarser k-mesh, and its energy is corrected to the usual mesh by the change that r²SCAN shows between the two. In HSE06, where we tested it, that leaves an error of about 2 meV per atom in an insulator, and up to 20 in a metal. Where both functionals give a crystal no moments and a gap of over 0.15 eV, and r²SCAN shows that the coarser mesh displaces its structure, that is corrected in the same way."}, "notes": ["PBE0 began from r²SCAN's result, and ran on a coarser k-mesh. Its energy is corrected to the usual mesh by the change that r²SCAN shows between the two, which in a metal leaves it uncertain by 5 to 20 meV per atom."], "values": {"volume_Å3_per_atom": 29.7, "density_g_per_cm3": 6.81, "formation_energy_eV_per_atom": -0.26, "band_gap_eV": 0.0, "magnetic_order": "none"}, "structure": {"cell": {"a": 5.335, "c": 7.228}, "sites": [["Ba", "1a", 0, 0, 0], ["Sn", "1b", 0, 0, 0.5], ["Sn", "4h", "1/3", "2/3", 0.293]], "relaxed_in": "PBE0", "starting_structure": "a calculated one from the Materials Project", "before_relaxation": {"space_group": "P6/mmm", "cell": {"a": 5.387, "c": 7.313}, "sites": [["Ba", "1a", 0, 0, 0], ["Sn", "1b", 0, 0, 0.5], ["Sn", "4h", "1/3", "2/3", 0.296]]}}, "notes_on_the_results": {"notes": ["Relaxed BaSn₅: space group P6/mmm, 6 atoms in the primitive cell, 29.70 Å³ per atom, 6.81 g/cm³", "Neighbours: Ba has 14 Sn (2 at 3.61 and 12 at 3.74 Å). Sn1 has 12 Sn at 3.42 Å and 2 Ba at 3.61 Å. Sn2 has 7 Sn (1 at 2.99, 3 at 3.08 and 3 at 3.42 Å) and 3 Ba at 3.74 Å.", "Formation energy: −0.260 eV per atom, from bcc Ba (space group Im-3m) and grey Sn (space group Fd-3m).", "Magnetism: no moments.", "r²SCAN had relaxed the crystal to 30.39 Å³ per atom.", "Band gap (PBE0): none, so it is a metal."]}, "run_times": {"this_calculation": ["r²SCAN single point, 6 runs (6 atoms): from 6 s (245 k-points, light settings) to 13 s (567 k-points) on 4 vCPUs, summing to 53 s.", "r²SCAN relaxation (6 atoms, 245 k-points, 5 steps): 9 s on 4 vCPUs (AMD EPYC).", "r²SCAN relaxation (6 atoms, 567 k-points, 5 steps): 6 s on 16 vCPUs (AMD EPYC).", "PBE0 relaxation (6 atoms, 100 k-points, 5 steps): 2.0 min on 16 vCPUs (AMD EPYC).", "Together these used 38 vCPU-minutes."]}}